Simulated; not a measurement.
{"material": "amorphous Si₉₅B₅ oxynitride with 80% N", "nominal_atomic_percent": {"B": 2.07, "N": 46.81, "O": 11.7, "Si": 39.41}, "how_its_cells_were_made": "The learned potential PET-MAD-S 1.6 cooled 6 melts of about 100 atoms (starting temperature 3800 to 4200 K) at 100 to 120 K/ps, with its pressure corrected to DFT's, to 45% of their starting temperature, and then to 300 K in a few ps. VASP, in r²SCAN+rVV10 without spin, then relaxed each glass's atoms and volume at 0 K. Springs kept the hot anions from pairing. So fast a quench leaves more disorder than a real glass has, and the composition may really crystallise or unmix.", "caution": "Some of these results are doubtful; see the notes after them.", "cells": 6, "density": {"method": "The volume that VASP's r²SCAN+rVV10 gave after the learned potential's quench.", "known_error": "It was 4% from the measured density (root mean square) in 45 oxide glasses and dense films.", "g_per_cm3": 2.94}, "thermal_conductivity": {"method": "Calculated by the harmonic theory of Allen and Feldman, in r²SCAN+rVV10 without spin, by our plane-wave PAW DFT code. That relaxed each cell's atoms again at its volume, to 0.003 eV/Å, and found its force constants by perturbation theory, at 500 eV and Γ. They were interpolated to 4×4×4 wavevectors, with the long-ranged forces of the Born charges. A mode's diffusivity sums its couplings to the others by the heat flux, and we gave that sum's delta function a Gaussian's standard deviation of 1.8 to 1.9 meV, which is four spacings of the lower half of the modes. The modes have Bose–Einstein statistics, and the structure is frozen at every temperature. Anharmonicity, the long free paths of sound waves, any electrons' heat and a film's interfaces are left out.", "known_error": "It usually reads low, and it failed its check on films. For about 55 bulk oxide glasses at room temperature, it gave a median 0.8 of the measured value, and 0.65 to 1.1 for eight in ten. About a quarter of those were measured as diffusivities, which we multiplied by our own heat capacities. For 19 oxide and nitride films the median was 0.8 too, but that range was 0.5 to 1.6, and it predicted the changes between one laboratory's films no better than assuming none. In–Zn and In–Ga–Zn oxides read 0.45 to 0.75, and no oxide of Hf or Zr could be checked. Other temperatures are nearly unchecked, and the cold values can be much lower still, as Si₃N₄'s was at 100 K.", "numerical_tests": "In tests on three to fourteen oxide cells each, other k-points, a higher cutoff or HSE06 moved the value at 300 K by under 2%. Twice the atoms moved Al₂O₃'s by 2%, and SiO₂'s by −1 ± 8%. VASP's force constants, with our own sum, agreed within 3% in two cells.", "cautions": ["Some of these results are doubtful; see the notes after them."], "at_300_k_w_per_m_k": 1.34, "its_standard_error_over_the_cells": 0.02, "by_cell_at_300_k_w_per_m_k": {"1": 1.36, "2": 1.33, "3": 1.31, "4": 1.27, "5": 1.41, "6": 1.35}, "thermal_diffusivity_at_300_k_mm2_per_s": 0.655, "by_temperature_w_per_m_k": {"100 K": 0.481, "150 K": 0.785, "200 K": 1.02, "250 K": 1.2, "300 K": 1.34, "400 K": 1.52, "500 K": 1.64, "600 K": 1.71}, "notes_on_the_results": {"cautions": ["In every cell, halving or doubling the Gaussian changes the value at 100 K by 13 to 17%."]}}, "minimum_thermal_conductivity": {"method": "Cahill and Pohl's formula, for comparison, with the speeds of sound from Voigt's averages of VASP's r²SCAN+rVV10 elastic constants. For those a learned potential proposed how the ions follow a strain.", "known_error": "For about 75 oxides and nitrides, the value at 300 K was a median 1.0 times the measured one, and 0.7 to 1.6 for eight in ten. Such cells' Young's moduli average about a fifth under the measured ones, so the speeds are probably a tenth low.", "longitudinal_and_transverse_speeds_km_per_s": [9.64, 5.5], "at_300_k_w_per_m_k": 1.5, "at_high_temperature_w_per_m_k": 2.3}, "thermodynamics": {"method": "Our harmonic sums over the same r²SCAN+rVV10 modes of our DFT code, at constant volume.", "known_error": "They weren't checked against measurements. They leave out anharmonicity, expansion, the glass transition and the configurational entropy.", "heat_capacity_j_per_g_k": {"100 K": 0.169, "150 K": 0.321, "200 K": 0.463, "250 K": 0.588, "300 K": 0.695, "400 K": 0.857, "500 K": 0.966, "600 K": 1.04}, "vibrational_entropy_at_300_k_j_per_k_and_mole_of_atoms": 10.3, "zero_point_energy_mev_per_atom": 112.0}, "vibrations": {"method": "Our sums over the same harmonic r²SCAN+rVV10 modes and Allen–Feldman diffusivities of our DFT code, with the cells pooled. A participation ratio is 1 where all atoms share a mode's energy equally.", "known_error": "They weren't checked against measurements. In four cells of various glasses, VASP's wavenumbers agreed within about 5 cm⁻¹ (root mean square). So small a cell describes the lowest band poorly, and overstates a localised mode's participation ratio.", "columns": ["per cent of the modes", "their mean diffusivity in mm²/s", "per cent of the conductivity at 300 K", "their mean participation ratio at Γ", "per cent of the infrared intensity at Γ, by the Born charges of every cell"], "by_wavenumber_per_cm": {"0 to 100": [0.9, 2.723, 7.0, 0.21, 0.0], "100 to 200": [7.3, 0.987, 19.2, 0.44, 0.4], "200 to 300": [11.4, 0.802, 22.5, 0.48, 1.1], "300 to 400": [13.2, 0.713, 20.7, 0.49, 3.1], "400 to 500": [12.1, 0.574, 13.3, 0.47, 6.3], "500 to 600": [8.3, 0.492, 6.6, 0.44, 4.7], "600 to 700": [8.5, 0.416, 4.7, 0.38, 5.9], "700 to 800": [8.4, 0.231, 2.1, 0.3, 13.7], "800 to 900": [8.8, 0.226, 1.6, 0.25, 24.8], "900 to 1000": [8.0, 0.238, 1.2, 0.21, 17.9], "1000 to 1100": [6.5, 0.26, 0.8, 0.19, 12.3], "1100 to 1200": [4.1, 0.223, 0.3, 0.11, 4.8], "1200 to 1300": [1.6, 0.08, 0.0, 0.04, 2.3], "1300 to 1400": [0.5, 0.047, 0.0, 0.02, 1.2], "1400 to 1500": [0.2, 0.042, 0.0, 0.02, 0.8], "1700 to 1800": [0.1, 0.039, 0.0, 0.02, 0.6]}}, "dielectric_response": {"method": "Perturbation theory in r²SCAN+rVV10 by our DFT code, on a shifted 2×2×2 mesh, with the ions' part from the harmonic modes at Γ. One soft mode can dominate that part in a cell, so these are medians over every cell.", "known_error": "These weren't themselves checked against measurements. In 356 oxide cells both constants were a median 2% above those of a method in VASP, whose static constant erred by about 25% against measured oxides. That one was 1.6 to 1.8 times too high for five of nine films with much La or Zr, and only 0.4 to 0.6 of the four highest measured constants, those of Nb₂O₅, SrTa₂O₆, LaLuO₃ and a bismuth borate.", "electronic_dielectric_constant": 3.78, "static_dielectric_constant": 7.7, "mean_born_charges_e": {"B": 2.12, "N": -2.36, "O": -1.99, "Si": 3.29}}, "notes_on_the_results": {"caution": ["In these cells, as last relaxed in r²SCAN+rVV10 by our DFT code, boron has only two neighbours within 2 Å at 2 of 12 sites. The learned potential's fast quench often leaves such atoms, which a real glass needn't have. In r²SCAN+rVV10, cells with them typically have a harmonic mode at 1,800 to 2,100 cm⁻¹, which cells without them lack."]}, "run_times": ["r²SCAN+rVV10 relaxation, perturbation theory with a field and Allen–Feldman sums in our DFT code, 6 runs (99 to 101 atoms): 303 to 325 s each on 16 vCPUs (AMD EPYC)."]}